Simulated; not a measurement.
{"property": "core-level binding energies and their shifts (XPS)", "surface": "hydroxylated monoclinic ZrO₂(001), with 7.5 bridging OH per nm²", "species": "What this step leaves on the surface.", "step": "Co-reactant's ligand exchange, on hydroxylated monoclinic ZrO₂(001), with 7.5 bridging OH per nm²: first Hf(NEtMe)₄ binds at O–H and loses NEtMe as HNEtMe; and in this step H₂O replaces the grafted group's NEtMe with OH, releasing HNEtMe", "equation": "O–Hf(NEtMe)₃* + H₂O → O–Hf(NEtMe)₂(OH)* + HNEtMe", "notation": "A star marks what is bound to the surface. The atoms before a grafted atom count the surface's hydrogens that its ligands have taken, and it may be bonded to more. NEtMe is ethylmethylamido.", "molecules": ["Hf(NEtMe)₄, tetrakis(ethylmethylamido)hafnium (TEMAH)", "H₂O, water", "HNEtMe, ethylmethylamine"], "structure_from": "r²SCAN+rVV10 in our DFT code relaxed it, after a search with a learned potential. In that functional the step's energy is -1.23 eV, where a negative one is downhill. That doesn't show that the step occurs, and the product may have lower forms.", "series": ["Core levels after a step on several surfaces: first Hf(NEtMe)₄ binds at X–H and loses NEtMe as HNEtMe; and in this step H₂O replaces the grafted group's NEtMe with OH, releasing HNEtMe, changing the surface", "Core levels after a step on hydroxylated monoclinic ZrO₂(001), with 7.5 bridging OH per nm²: first M(NEtMe)₄ binds at O–H and loses NEtMe as HNEtMe; and in this step H₂O replaces the grafted group's NEtMe with OH, releasing HNEtMe, changing the central atom M", "Core levels after a step on hydroxylated monoclinic ZrO₂(001), with 7.5 bridging OH per nm²: first HfL₄ binds at O–H and loses L as HL; and in this step H₂O replaces the grafted group's L with OH, releasing HL, changing the ligand L"], "slab": "The slab was cut from the bulk crystal, with 4 trilayers, of which the lowest is held. Water was split on it, at places that were sought with the learned potential PET-MAD and ranked in r²SCAN+rVV10. Its back has the same ending, which is held too. Here its cell has 73 O, 32 Zr, 32 H, Hf, 6 C and 2 N in all, on 1.07 nm², which makes 0.93 of the added species per nm².", "definition": "A binding energy is the energy that takes one electron out of that atom's core shell, with the other electrons relaxed and the nuclei held, as in the main line of an X-ray photoelectron spectrum (XPS). It counts from the clean face's vacuum level, with the substrate's own lines held where they are on the clean face, as spectra are aligned in practice. A measured spectrum counts from the sample's Fermi level, and so lies several eV lower, so it's the distances between the lines here, the substrate's included, that compare with one. A shift is this line less the other, so that a positive one is a higher binding energy. Its initial-state part is the change in the depth of the shell's Kohn–Sham level without a hole, and its final-state part is the rest, which is negative where the hole is better screened. Satellites, multiplets and vibrations are left out.", "method": "Plane-wave PAW DFT in VASP 6.6.1, in r²SCAN, HSE06 and PBEsol, all on that one structure, with a cutoff of 450 eV, real-space projectors, Gaussian smearing of 0.05 eV, the Γ point, and the Coulomb kernel cut off across the vacuum. The PAW files are O, Zr_sv, H, Hf_sv_GW, C and N_GW. Each energy is the difference of two self-consistent total energies, with and without the hole (ΔSCF). The hole is spherical and has no spin, and the rest of the core is frozen. The runs have no spin. The electron leaves the slab. Our own classical correction turns the thin slab, with a hole in every cell, into a thick solid with one hole. It treats the hole as a charge in a layered dielectric (after Komsa and Pasquarello, Phys. Rev. Lett. 110, 095505, 2013), whose permittivity is the slab's own answer to a field in r²SCAN. With a hole the bands' fillings are held, with few or no empty bands, so VASP's warnings of too few bands and of their order are expected. The energy is minimised until a step gains under 3 meV, or for at most 16 steps (twice, if those still gain over 30), in PBEsol from the ground state's orbitals, and then in each other functional from the last one's. That aims at the state which grows out of the ground state, though where the hole pulls an empty level down, electrons can drift into it. Charges are Bader's, from critic2, and count the hole's own. They're only a rough guide to a shift, since a hole makes its atom's basin swell, and the border between two atoms of one element moves easily. So a species' gain of Bader electrons overstates what the hole draws from the slab, most of all where its atom is bonded to the surface. A bond here is a distance within about 0.4 Å of the sum of two covalent radii.", "scale": "The calculation gives only differences, so each functional is made to match one measured line of each element, which no shift depends on: Hf 4f7/2 at 14.2 eV from the Fermi level in hafnium (as given by the X-Ray Data Booklet), with HSE06 made to match r²SCAN on HfCl4 gas instead; O 1s at 539.9 eV in H2O gas (as given by Ozaki et al., 2016); N 1s at 405.52 eV in NH3 gas (as given by Jana and Herbert, 2023); C 1s at 290.84 eV in CH4 gas (as given by Wang and Chong, 2025); Zr 3d5/2 at 178.8 eV from the Fermi level in zirconium (as given by the X-Ray Data Booklet), with HSE06 made to match r²SCAN on ZrCl4 gas instead. ", "known_errors": "Our lab check was on OH, water and small molecules on oxides, half of them on TiO₂. r²SCAN missed 14 measured shifts between two lines of one element in one sample by 0.30 eV on average, or 11% of their mean size (HSE06 by 0.31 eV and PBEsol by 0.29 eV), and by 1.1 at most, and had the right sign in 14 of the 14 of 0.2 eV or more. It missed 4 distances between lines of unlike elements by 0.34 eV on average, or 0.16% (HSE06 by 0.26 eV and PBEsol by 0.53 eV), and by 0.5 at most. That met our own marks. It had no case like this one, with such a species on this sort of substrate, so these values' errors may be larger. A transition metal's own line in a compound is less sure: r²SCAN missed 6 measured shifts of Ti, Cr, Fe and Co between gases by 0.45 eV on average, or 18% (HSE06 by 0.30 eV). The scale of Hf and Zr is set in a metallic crystal, and carries over to other materials less well. On such scales r²SCAN's binding energies of gases were off from measurements by -0.1 to +0.1 eV for Sn, -1.2 to -0.3 eV for Ti, -1.1 to -0.3 eV for Cr, +0.3 to +0.4 eV for Fe and +0.2 to +0.9 eV for Co (at most 0.3%), and no other element was tested. A distance between such a line and another element's has that error too, and shifts between like compounds should be surer. On the molecules by which we chose the PAW files, r²SCAN's shifts differed on average from those of all-electron PySCF, whose whole core relaxes, by 0.04 eV for Hf (2%; 3 molecules; 0.25 eV in the final-state part alone), 0.03 eV for O (2%; 8 molecules; 0.05 eV in the final-state part alone), 0.04 eV for N (1%; 8 molecules; 0.02 eV in the final-state part alone), 0.05 eV for C (1%; 10 molecules; 0.03 eV in the final-state part alone) and 0.05 eV for Zr (2%; 4 molecules; 0.05 eV in the final-state part alone). In tests on a few insulators and semiconductors, a line moved by 0.03 eV on average and 0.16 at most with the holes twice as far apart, at the same coverage (21 holes, in PBEsol); by 0.03 eV on average and 0.10 at most with a thicker slab (9 holes, in PBEsol); by 0.01 eV on average and 0.08 at most with a finer k-mesh (15 holes, in PBEsol); by 0.03 eV on average and 0.13 at most with a cutoff of 600 eV and exact projectors (9 holes, in r²SCAN). Between our thin slabs of one compound, the distance of the substrate's own lines from each other varies by up to about 0.4 eV (0.7 in SrTiO₃). No shift of a surface species from a free molecule was checked against measurements, and such a one also has the error of the face's vacuum level. The lines are for this coverage, and include the field of the species in the other cells. In three PBEsol tests outside metals, a quarter of the coverage moved a line by 0.14 to 0.37 eV, or 14 to 27% of the species' change to the vacuum level. A line also depends on its structure: bonds 0.02 Å shorter moved one molecule's Hf 4f by 0.22 eV.", "substrate": {"about": "Its own lines are of a hole on one atom near the clean slab's middle, which is only 5 Å under its outermost atoms, moved by their initial-state shifts to the mean of that element's atoms there.", "binding_energy_eV": {"Zr 3d5/2": {"r²SCAN": 186.62, "HSE06": 186.68, "PBEsol": 186.25}, "O 1s": {"r²SCAN": 535.02, "HSE06": 535.05, "PBEsol": 535.13}}, "standard_deviation_of_those_atoms'_levels_in_r²SCAN_eV": {"Zr": 0.03, "O": 0.14}, "electronic_permittivity_in_the_slab's_middle_in_r²SCAN": 4.6, "change_of_the_vacuum_level_from_the_clean_face's_in_r²SCAN_eV": -0.32}, "lines": [{"line": "Hf 4f7/2", "atom": "Hf1", "which_is": "Hf in C6H17HfN2O, bonded to 2 N and O, and to 3 O of the surface", "atoms_like_it_with_itself": 1, "bond_lengths_ang": {"N": [2.07, 2.07], "O": [2.09], "surface O": [2.17, 2.19, 2.21]}, "height_over_the_clean_face's_outermost_heavy_atom_ang": 1.1, "binding_energy_eV": {"r²SCAN": 20.69, "HSE06": 20.69, "PBEsol": 20.32}, "shifts": [{"from": "free Hf(NEtMe)4's Hf bonded to 4 N", "eV": {"r²SCAN": 0.55, "HSE06": 0.57, "PBEsol": 0.46}, "initial-state_part_in_r²SCAN_eV": 1.31, "final-state_part_in_r²SCAN_eV": -0.76}], "in_r²SCAN": {"bader_charge_without_and_with_the_hole_e": [2.55, 2.61], "species'_gain_of_bader_electrons_with_the_hole": 0.31, "correction_for_the_hole's_images_already_included_eV": 3.47}}, {"line": "O 1s", "atom": "O2", "which_is": "O in C6H17HfN2O, bonded to H and Hf, and to Zr of the surface", "atoms_like_it_with_itself": 1, "bond_lengths_ang": {"H": [0.96], "Hf": [2.09], "surface Zr": [2.3]}, "height_over_the_clean_face's_outermost_heavy_atom_ang": 0.9, "binding_energy_eV": {"r²SCAN": 536.72, "HSE06": 536.73, "PBEsol": 536.69}, "shifts": [{"from": "the substrate's own line", "eV": {"r²SCAN": 1.69, "HSE06": 1.68, "PBEsol": 1.56}, "initial-state_part_in_r²SCAN_eV": 0.49, "final-state_part_in_r²SCAN_eV": 1.2}, {"from": "free H2O's O bonded to 2 H", "eV": {"r²SCAN": -3.18, "HSE06": -3.17, "PBEsol": -3.21}, "initial-state_part_in_r²SCAN_eV": 0.13, "final-state_part_in_r²SCAN_eV": -3.31}], "in_r²SCAN": {"bader_charge_without_and_with_the_hole_e": [-1.31, -0.82], "species'_gain_of_bader_electrons_with_the_hole": 0.19, "correction_for_the_hole's_images_already_included_eV": 3.35}}, {"line": "N 1s", "atom": "N3", "which_is": "N in C6H17HfN2O, bonded to 2 C and Hf", "atoms_like_it_with_itself": 2, "bond_lengths_ang": {"C": [1.45, 1.46], "Hf": [2.07]}, "height_over_the_clean_face's_outermost_heavy_atom_ang": 2.7, "binding_energy_eV": {"r²SCAN": 402.14, "HSE06": 402.2, "PBEsol": 402.3}, "shifts": [{"from": "free Hf(NEtMe)4's N bonded to 2 C and Hf", "eV": {"r²SCAN": -0.62, "HSE06": -0.61, "PBEsol": -0.64}, "initial-state_part_in_r²SCAN_eV": 0.2, "final-state_part_in_r²SCAN_eV": -0.82}], "in_r²SCAN": {"bader_charge_without_and_with_the_hole_e": [-1.31, -1.2], "species'_gain_of_bader_electrons_with_the_hole": 0.16, "range_of_the_like_atoms'_initial-state_shifts_from_this_one_eV": [0.0, 0.19], "correction_for_the_hole's_images_already_included_eV": 3.61}}, {"line": "C 1s", "atom": "C4", "which_is": "C in C6H17HfN2O, bonded to 2 H, N and C", "atoms_like_it_with_itself": 2, "bond_lengths_ang": {"H": [1.09, 1.1], "N": [1.46], "C": [1.53]}, "height_over_the_clean_face's_outermost_heavy_atom_ang": 2.7, "binding_energy_eV": {"r²SCAN": 290.22, "HSE06": 290.27, "PBEsol": 290.21}, "shifts": [{"from": "free Hf(NEtMe)4's C bonded to 2 H, N and C", "eV": {"r²SCAN": -0.6, "HSE06": -0.59, "PBEsol": -0.62}, "initial-state_part_in_r²SCAN_eV": 0.31, "final-state_part_in_r²SCAN_eV": -0.91}], "in_r²SCAN": {"bader_charge_without_and_with_the_hole_e": [0.42, -0.71], "species'_gain_of_bader_electrons_with_the_hole": 0.12, "range_of_the_like_atoms'_initial-state_shifts_from_this_one_eV": [0.0, 0.24], "correction_for_the_hole's_images_already_included_eV": 3.62}}, {"line": "C 1s", "atom": "C5", "which_is": "C in C6H17HfN2O, bonded to 3 H and N", "atoms_like_it_with_itself": 2, "bond_lengths_ang": {"H": [1.09, 1.1, 1.1], "N": [1.45]}, "height_over_the_clean_face's_outermost_heavy_atom_ang": 3.8, "binding_energy_eV": {"r²SCAN": 290.18, "HSE06": 290.21, "PBEsol": 290.13}, "shifts": [{"from": "free Hf(NEtMe)4's C bonded to 3 H and N (the mean of 4 such atoms, at 290.79 eV in r²SCAN, which lie from 290.73 to 290.92)", "eV": {"r²SCAN": -0.61, "HSE06": -0.61, "PBEsol": -0.63}, "initial-state_part_in_r²SCAN_eV": 0.09, "final-state_part_in_r²SCAN_eV": -0.7}], "in_r²SCAN": {"bader_charge_without_and_with_the_hole_e": [0.36, -0.77], "species'_gain_of_bader_electrons_with_the_hole": 0.13, "range_of_the_like_atoms'_initial-state_shifts_from_this_one_eV": [0.0, 0.24], "correction_for_the_hole's_images_already_included_eV": 3.79}}, {"line": "C 1s", "atom": "C6", "which_is": "C in C6H17HfN2O, bonded to 3 H and C", "atoms_like_it_with_itself": 2, "bond_lengths_ang": {"H": [1.09, 1.09, 1.09], "C": [1.53]}, "height_over_the_clean_face's_outermost_heavy_atom_ang": 2.6, "binding_energy_eV": {"r²SCAN": 289.46, "HSE06": 289.48, "PBEsol": 289.45}, "shifts": [{"from": "free Hf(NEtMe)4's C bonded to 3 H and C", "eV": {"r²SCAN": -0.65, "HSE06": -0.63, "PBEsol": -0.66}, "initial-state_part_in_r²SCAN_eV": 0.34, "final-state_part_in_r²SCAN_eV": -0.99}], "in_r²SCAN": {"bader_charge_without_and_with_the_hole_e": [-0.01, -1.11], "species'_gain_of_bader_electrons_with_the_hole": 0.1, "range_of_the_like_atoms'_initial-state_shifts_from_this_one_eV": [0.0, 0.21], "correction_for_the_hole's_images_already_included_eV": 3.59}}, {"line": "O 1s", "atom": "O7", "which_is": "surface O bonded to H and 2 Zr, and to Hf of the species", "atoms_like_it_with_itself": 1, "bond_lengths_ang": {"H": [0.96], "Zr": [2.25, 2.4], "species Hf": [2.19]}, "height_over_the_clean_face's_outermost_heavy_atom_ang": 0.2, "binding_energy_eV": {"r²SCAN": 537.11, "HSE06": 537.17, "PBEsol": 537.08}, "shifts": [{"from": "the substrate's own line", "eV": {"r²SCAN": 2.09, "HSE06": 2.12, "PBEsol": 1.95}, "initial-state_part_in_r²SCAN_eV": 1.02, "final-state_part_in_r²SCAN_eV": 1.07}], "in_r²SCAN": {"bader_charge_without_and_with_the_hole_e": [-1.37, -0.86], "correction_for_the_hole's_images_already_included_eV": 3.27}}, {"line": "Zr 3d5/2", "atom": "Zr8", "which_is": "surface Zr bonded to 6 O, and to O of the species", "atoms_like_it_with_itself": 1, "bond_lengths_ang": {"O": [2.02, 2.08, 2.16, 2.16, 2.18, 2.32], "species O": [2.3]}, "height_over_the_clean_face's_outermost_heavy_atom_ang": -1.1, "binding_energy_eV": {"r²SCAN": 186.53, "HSE06": 186.59, "PBEsol": 186.16}, "shifts": [{"from": "the substrate's own line", "eV": {"r²SCAN": -0.09, "HSE06": -0.09, "PBEsol": -0.09}, "initial-state_part_in_r²SCAN_eV": -0.23, "final-state_part_in_r²SCAN_eV": 0.14}], "in_r²SCAN": {"bader_charge_without_and_with_the_hole_e": [2.66, 2.72], "correction_for_the_hole's_images_already_included_eV": 3.14}}, {"line": "O 1s", "atom": "O9", "which_is": "surface O bonded to 2 Zr, and to Hf of the species", "atoms_like_it_with_itself": 1, "bond_lengths_ang": {"Zr": [2.04, 2.16], "species Hf": [2.17]}, "height_over_the_clean_face's_outermost_heavy_atom_ang": -0.7, "binding_energy_eV": {"r²SCAN": 534.59, "HSE06": 534.6, "PBEsol": 534.7}, "shifts": [{"from": "the substrate's own line", "eV": {"r²SCAN": -0.43, "HSE06": -0.45, "PBEsol": -0.43}, "initial-state_part_in_r²SCAN_eV": -0.52, "final-state_part_in_r²SCAN_eV": 0.09}], "in_r²SCAN": {"bader_charge_without_and_with_the_hole_e": [-1.32, -0.81], "correction_for_the_hole's_images_already_included_eV": 3.21}}, {"line": "O 1s", "atom": "O10", "which_is": "surface O bonded to 2 Zr, and to Hf of the species", "atoms_like_it_with_itself": 1, "bond_lengths_ang": {"Zr": [2.03, 2.11], "species Hf": [2.21]}, "height_over_the_clean_face's_outermost_heavy_atom_ang": -0.3, "binding_energy_eV": {"r²SCAN": 535.07, "HSE06": 535.1, "PBEsol": 535.17}, "shifts": [{"from": "the substrate's own line", "eV": {"r²SCAN": 0.05, "HSE06": 0.05, "PBEsol": 0.04}, "initial-state_part_in_r²SCAN_eV": -0.08, "final-state_part_in_r²SCAN_eV": 0.13}], "in_r²SCAN": {"bader_charge_without_and_with_the_hole_e": [-1.3, -0.8], "correction_for_the_hole's_images_already_included_eV": 3.21}}], "agreement_of_the_functionals": {"shifts_whose_sign_they_agree_on": 9, "shifts_whose_sign_they_disagree_on": 0, "other_shifts_within_0.1_eV_of_zero_in_one_or_more": 2, "their_mean_span": "0.05 eV, or 6% of the shifts' mean size"}, "clean_face's_top_atoms'_binding_energies_in_r²SCAN_eV": ["O bonded to H and 2 Zr, 0.0 Å deep: 536.23", "Zr bonded to 6 O, 1.2 Å deep: 186.58", "Zr bonded to 7 O, 1.5 Å deep: 186.75", "O bonded to 2 Zr, 0.3 Å deep: 534.55", "O bonded to 3 Zr, 1.8 Å deep: 534.93", "O bonded to 4 Zr, 2.6 Å deep: 535.42", "O bonded to H and 2 Zr, 0.7 Å deep: 536.41"], "structure": {"about": "In Å, with z along the outward normal. The atoms with lines are numbered, and the rest of the species and the slab's nearest atoms follow.", "cell_ang": [[10.255, 0.0, 0.0], [0.0, 10.464, 0.0], [0.0, 0.0, 26.0]], "atoms": ["Hf1 0.00 0.00 0.00", "O2 -1.71 1.17 -0.26", "N3 1.10 0.76 1.58", "C4 1.56 2.14 1.62", "C5 1.62 -0.01 2.69", "C6 -0.30 -3.94 1.47", "O7 1.59 -1.15 -0.96", "Zr8 -2.59 0.37 -2.22", "O9 -0.81 -0.80 -1.85", "O10 1.05 1.37 -1.38", "C -1.18 -2.92 0.75", "N -0.87 -1.54 1.07", "C -1.46 -1.16 2.35", "H 0.74 -3.82 1.17", "H -0.61 -4.96 1.21", "H -0.38 -3.84 2.55", "H -1.05 -3.06 -0.33", "H -2.24 -3.13 0.97", "H -1.22 -0.12 2.59", "H -1.10 -1.77 3.19", "H -2.56 -1.25 2.32", "C 3.04 2.33 1.28", "H 3.32 3.39 1.28", "H 3.26 1.92 0.28", "H 3.69 1.81 1.98", "H 0.95 2.74 0.94", "H 1.38 2.56 2.63", "H 1.33 0.42 3.66", "H 2.72 -0.08 2.68", "H 1.24 -1.03 2.65", "H -2.43 1.18 0.38", "H 2.12 -1.83 -0.55", "O -4.17 1.36 -1.46", "Zr 2.49 0.35 -2.37", "Zr 0.32 -2.31 -2.63", "H 2.25 3.42 -0.71", "O -1.36 1.89 -2.94", "Zr 0.37 2.93 -2.63", "H -2.98 -1.84 -0.59", "O -3.21 -1.12 -3.66", "O -3.54 -1.23 -1.07", "O -3.67 1.43 -3.97", "H -2.84 3.31 -0.76", "H -0.20 5.09 -1.25", "O 1.63 4.00 -1.17", "O 1.20 -3.73 -1.43", "O 1.43 1.42 -3.97", "O -1.35 -3.43 -2.96", "O 1.89 -1.13 -3.65", "O -0.43 -1.58 -4.56", "O 4.27 -0.67 -1.80", "H 4.91 -0.01 -1.42", "O -3.99 -3.82 -1.42", "O 3.69 1.92 -2.87", "O -0.81 4.54 -1.76"]}, "run_times": ["the ground state of a slab in VASP, in PBEsol and then r²SCAN and then HSE06, with its answer to a field (146 atoms): 1,893 s on 16 vCPUs (Intel Xeon).", "a core hole of a slab in VASP, in PBEsol and then r²SCAN and then HSE06, 10 runs (146 atoms): 1,244 to 2,428 s each on 16 vCPUs (AMD EPYC, Intel Xeon)."]}